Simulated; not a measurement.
{"formula": "LaF3", "space_group": "P6_3cm", "property": "electric field gradients and quadrupole couplings", "method": {"name": "r²SCAN", "program": "dft", "known_error": "In our tests on 74 crystals, 83 quadrupole couplings of various elements lay typically 10% from the measured ones, and within 25% four times in five, though small ones can be far off."}, "notes": ["The gradients are for atoms at rest. Vzz is the tensor's principal value of largest size. A coupling is the size of eQVzz/h, for the isotope's tabulated quadrupole moment Q (Stone, IAEA, INDC(NDS)-0833, 2021). A site's number counts its element's sites in the structure's order.", "The remaining notes are on the crystal's structure and ground state.", "The gap of a halide in r²SCAN is typically 25 to 35% too narrow, by our tests."], "caution": "Some of these results are doubtful; see the notes after them.", "structure": {"cell": {"a": 7.179, "c": 7.348}, "sites": [["La", "6c", 0.3267, 0, 0], ["F", "2a", 0, 0, 0.0716], ["F", "4b", "1/3", "2/3", 0.4537], ["F", "6c", 0.2802, 0, 0.3312], ["F", "6c", 0.3755, 0, 0.6686]], "relaxed_in": "r²SCAN", "starting_structure": "a calculated one from the Materials Project"}, "values": {"sites": {"La": {"Vzz_1e21_V_per_m2": 4.25, "asymmetry": 0.91, "Vzz_axis": "at right angles to c", "isotope": "139La", "quadrupole_coupling_size_MHz": 21.2, "highest_NQR_line_MHz": 4.13}, "F1": {"Vzz_1e21_V_per_m2": -3.45, "asymmetry": 0.0}, "F2": {"Vzz_1e21_V_per_m2": -2.42, "asymmetry": 0.0}, "F3": {"Vzz_1e21_V_per_m2": -2.31, "asymmetry": 0.21}, "F4": {"Vzz_1e21_V_per_m2": 1.03, "asymmetry": 0.06}}}, "measured": ["Measured on LaF3 (P-3c1): field gradient asymmetry 0.82 (for La, by nuclear magnetic resonance, on a powder).", "Measured on LaF3 (P-3c1): quadrupole coupling 15.9 MHz (for La, for ¹³⁹La, by nuclear magnetic resonance, on a powder)."], "ground_state": {"method": "r²SCAN", "program": "dft", "energy_above_hull_meV_per_atom": 0, "magnetic_order": "none"}, "notes_on_the_results": {"notes": ["Where the asymmetry is near 1, Vzz's sign and axis say little."]}, "run_times": {"this_property": ["r²SCAN single point with electric field gradients (24 atoms, 135 k-points): 27 s on 4 vCPUs (AMD EPYC)."]}}